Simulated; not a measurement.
{"formula": "Na4CrO4", "space_group": "P-1", "property": "Bader charges", "method": {"name": "r²SCAN+U (U = 1 eV on Cr), with Bader's analysis of the density", "program": "our DFT code", "known_error": "In our tests on over 100 crystals, our DFT code's and VASP's mean charges of an element differed by 0.01 e in the median, and by about 0.3 e at most, in perchlorates, where our DFT code's match a calculation with all the electrons."}, "notes": ["A Bader charge is not an oxidation state: in a salt it's usually smaller, and in an alloy it also counts how the atoms share the space.", "Our own script averages the atoms' charges, and gives any maximum of the density on a bond between two like atoms of a non-metal or metalloid to those atoms.", "The remaining notes are on the crystal's structure and ground state.", "In our tests on oxides, the gap in r²SCAN with a U missed measured ones by 0.5 eV on average, and was about as often too wide as too narrow.", "r²SCAN+U can choose the wrong magnetic order, or give one to a crystal that really has none."], "caution": "The crystal's structure or ground state is in some doubt; see the notes after the results.", "values": {"mean_charges_e": {"Na": 0.86, "Cr": 1.91, "O": -1.34}, "mean_basin_volumes_Å3": {"Na": 8.9, "Cr": 8.7, "O": 19.2}}, "structure": {"cell": {"a": 5.67, "b": 5.671, "c": 8.577, "alpha": 81.13, "beta": 71.39, "gamma": 68.27}, "sites": [["Na", "2i", 0.0203, 0.266, 0.4335], ["Na", "2i", 0.1044, 0.7333, 0.1814], ["Na", "2i", 0.2588, 0.2459, 0.0134], ["Na", "2i", 0.4483, 0.2411, 0.6025], ["Cr", "2i", 0.344, 0.7202, 0.7565], ["O", "2i", 0.1379, 0.5292, 0.8034], ["O", "2i", 0.2047, 0.9727, 0.6229], ["O", "2i", 0.3372, 0.4725, 0.3614], ["O", "2i", 0.3497, 0.8475, 0.9293]], "relaxed_in": "r²SCAN+U (U = 1 eV on Cr)", "starting_structure": "a calculated one from the Materials Project"}, "ground_state": {"method": "r²SCAN+U", "program": "our DFT code", "energy_above_hull_meV_per_atom": 0, "magnetic_order": "ferromagnetic", "kind_of_order_is_decided_in_this_method": false}, "notes_on_the_results": {"notes": ["The remaining notes are on the crystal's structure and ground state.", "The magnetic order is undecided, since the lowest states are too close to rank with confidence.", "The gap depends on the order: in r²SCAN+U and on the same k-points, another state, with opposed spins and no net moment, has a gap that is 0.12 eV wider."]}, "run_times": {"this_property": ["Our DFT code, r²SCAN+U single point with Bader charges (18 atoms, 168 k-points, spin-polarised): 51 s on 16 vCPUs (AMD EPYC)."]}}